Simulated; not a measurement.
{"formula": "La2MnRh4Sb3", "space_group": "P-4m2", "property": "Bader charges", "method": {"name": "r²SCAN, with Bader's analysis of the density", "program": "our DFT code", "known_error": "In our tests on over 100 crystals, our DFT code's and VASP's mean charges of an element differed by 0.01 e in the median, and by about 0.3 e at most, in perchlorates, where our DFT code's match a calculation with all the electrons."}, "notes": ["Sites are numbered by element in the order of the structure's list, and are given only where an element's atoms differ by 0.05 e or more.", "A Bader charge is not an oxidation state: in a salt it's usually smaller, and in an alloy it also counts how the atoms share the space.", "Our own script averages the atoms' charges, and gives any maximum of the density on a bond between two like atoms of a non-metal or metalloid to those atoms.", "Electrons between the atoms, as in an electride, count as an atom's unless the density has a maximum there.", "The values leave out spin–orbit coupling.", "The remaining notes are on the crystal's structure and ground state.", "r²SCAN can give a metal moments that are too large, or that the real one lacks, and can choose the wrong order."], "values": {"mean_charges_e": {"La": 1.58, "Mn": 0.65, "Rh": -0.91, "Sb": -0.06}, "charges_of_unlike_sites_e": {"Rh1": -0.65, "Rh2": -0.65, "Rh3": -1.17, "Sb1": -0.11, "Sb2": -0.03}, "mean_basin_volumes_Å3": {"La": 22.1, "Mn": 13.8, "Rh": 21.4, "Sb": 22.2}}, "structure": {"cell": {"a": 4.433, "c": 10.7}, "sites": [["La", "2g", 0, 0.5, 0.2478], ["Mn", "1a", 0, 0, 0], ["Rh", "1c", 0.5, 0.5, 0.5], ["Rh", "1d", 0, 0, 0.5], ["Rh", "2g", 0, 0.5, 0.8749], ["Sb", "1b", 0.5, 0.5, 0], ["Sb", "2g", 0, 0.5, 0.6338]], "relaxed_in": "r²SCAN", "starting_structure": "a calculated one from the Alexandria database"}, "ground_state": {"method": "r²SCAN", "program": "our DFT code", "energy_above_hull_meV_per_atom": 0, "magnetic_order": "ferrimagnetic"}, "run_times": {"this_property": ["Our DFT code, r²SCAN single point with Bader charges (40 atoms, 128 k-points, spin-polarised): 7.7 min on 16 vCPUs (AMD EPYC)."]}}